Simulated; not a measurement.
{"molecule": "TaH2Cl2", "what": "How dichlorodihydridotantalum ionises, takes up an electron and breaks into ions, in the gas", "formula": "H2Cl2Ta", "about": "Each species is calculated as one molecule in vacuum, in its lowest form found. Molecules are chosen to fill series, and some have never been made.", "series": ["The ions of MH2Cl2, in the gas", "The ions of TaCl2X2, in the gas", "The ions of TaHₙCl2, in the gas", "The ions of TaH₄₋ₙClₙ, in the gas", "The ions of TaH2Clₙ, in the gas", "Ions by the loss of H from MH2Cl2, in the gas", "Ions by the loss of X from TaCl2X2, in the gas", "Ions by the loss of H from TaH₄₋ₙClₙ, in the gas", "Ions by the loss of H from TaH2Clₙ, in the gas", "Ions by the loss of Cl from MH2Cl2, in the gas", "Ions by the loss of Cl from TaCl2X2, in the gas", "Ions by the loss of Cl from TaHₙCl2, in the gas", "Ions by the loss of Cl from TaH₄₋ₙClₙ, in the gas", "Ions by the loss of Cl from TaH2Clₙ, in the gas"], "method": {"program": "PySCF 2.15.1, with density fitting. Our own code converges most of its orbitals, by direct minimisation, moves the atoms, and does some of its sums in a faster order.", "structures": "Relaxed in ωB97X-D3(BJ) and def2-TZVP (def2-SVP on C and H past 12 atoms), with core potentials beyond Kr, and with diffuse s and p functions for an anion. Differences of its forces gave the harmonic vibrations. Hirshfeld's charges and spins rest on spherical, spin-restricted Hartree–Fock atoms in their ground configurations, with fractional fillings.", "search": "A neutral's shapes, conformers and spins were searched with the learned potential OrbMol-v2, and then with DFT. Each ion was relaxed in its likely spins, first in def2-SVP, from the neutral's structure, from forms that the potential proposed and, with up to 8 atoms, from stretched and bent ones. It's the lowest form that any start reached, even if its bonds changed. Other isomers weren't searched for, and may lie lower.", "energies": "Differences of single points on those structures, with all electrons and scalar relativity (X2C), in x2c-TZVPPall with diffuse s, p and d functions (on H, x2c-TZVPall with a diffuse s). Each electronic state is the lowest found in ωB97X-D3(BJ), and the other methods start from it. Open shells are unrestricted, and so is a singlet where that was found to lower it. The main method is ωB97M-V, whose VV10 term is added after convergence, and B2GP-PLYP is a double hybrid. Each species has the spin that is lowest in ωB97M-V, unless all three other functionals put another lower. PBE0, and r²SCAN more so, tend to spread a hole or an extra electron too widely, which makes such ions too stable. An anion counts only if it holds its electron, in ωB97M-V and at its own structure, since the energy of one that doesn't depends on the basis.", "CCSD(T)": "On BHandHLYP's determinant of the same state, in x2c-QZVPPall with diffuse s to f functions (on H, x2c-TZVPPall with diffuse s and p). The empty orbitals are cut to the natural ones with fillings over about 10⁻⁴, and MP2 adds the rest. The valence is correlated, with the outer core of groups 1 to 12 and the filled d shell of groups 13 and 14. It isn't extrapolated to a complete basis.", "shared_terms": "Every method's value includes the same spin–orbit shift, from two-component X2C with Boettger's screening, in a split-valence basis, with 30% exact and 70% non-collinear Slater exchange, whose spin part is scaled where a transition metal's spin would otherwise change. In tests that scaling itself lowered a state by up to 0.14 eV (2% of an ionisation energy), and which states had it isn't recorded. The shift can also miss much of a degenerate level's lowering, which matters most in small radicals of heavy metals. Adiabatic values and thresholds are for 0 K, with the same unscaled zero-point energies. Vertical ones have none. An affinity is positive where the anion lies below the neutral."}, "checks_against_measurements": ["On 24 measured vertical ionisation energies of transition metals' compounds (d⁰ and d¹⁰ halides and oxides, metallocenes and two carbonyls), ωB97M-V is off by a mean of 0.22 eV (2.3%), which passes the limit of 5% that was set beforehand, as do its trends. It had no case like this one, so this counts as unchecked.", "On 23 measured adiabatic ionisation energies of transition metals' compounds (small oxides, carbonyls, Cp compounds and three monofluorides), ωB97M-V is off by a mean of 0.22 eV (2.9%), which passes the limit of 5% that was set beforehand, as do its trends. It had no case like this one, so this counts as unchecked.", "On 36 measured adiabatic electron affinities of transition metals' compounds (mostly oxides and carbonyls, with only two halides), ωB97M-V is off by a mean of 0.20 eV (9.8%), which passes the limit of 12% that was set beforehand, as do its trends. It had no case like this one, so this counts as unchecked.", "On 14 measured vertical detachment energies (two thirds of them of metal halides' closed-shell anions), ωB97M-V is off by a mean of 0.13 eV (2.7%), but that is too few to judge. It gave no value for 1 more. Its mean signed error is -2.0%, and its largest is 0.22 eV. Its differences between related molecules are 17% off, and 5 of the 5 that are clearly not zero have the right sign. The other methods' mean errors are PBE0-D3(BJ) 11.1% on 14, r²SCAN-D4 15.0% on 14, B2GP-PLYP-D3(BJ) 5.4% on 14, CCSD(T) 1.2% on 14.", "On 16 measured thresholds of dissociative ionisation (of halomethanes, three hydrides and three carbonyls), ωB97M-V is off by a mean of 0.25 eV (2.1%), which passes the limit of 3% that was set beforehand, as do its trends. It had no case like this one, so this counts as unchecked.", "Vertical affinities and the other thresholds have no check of their own."], "check_of_the_search": "120 of these molecules, of up to 25 atoms, were drawn at random and calculated again from other starts, with twice the search. Of 63 main-group ones, 59 kept their ionisation energies and adiabatic affinity within 0.05 eV (about 0.5% of an ionisation energy), and in 1 a value changed by over 0.2 eV or only one search found the ion. Of 57 with a transition metal, 54 kept their ionisation energies and adiabatic affinity within 0.05 eV (about 0.5% of an ionisation energy), and in none a value changed by over 0.2 eV or only one search found the ion.", "check_in_a_second_code": "Psi4 1.11 repeated ωB97M-V's single points for 56 small molecules drawn at random, from its own first guess and with no search for the electronic state. Of 99 adiabatic ionisation energies and affinities, 88 agree within 0.02 eV (about 0.2% of an ionisation energy, or 1% of an affinity), and 9 differ by over 0.1 eV. In 8 of those Psi4's total energies are the higher, as they would be if it stopped in a higher state. The median difference is 0.3 meV. ", "doubts": ["Some of these results are doubtful; see the notes after them."], "ionisation": {"vertical_ionisation_energy": {"eV": {"ωB97M-V": 8.03, "PBE0-D3(BJ)": 7.96, "r²SCAN-D4": 7.9, "B2GP-PLYP-D3(BJ)": 7.88, "CCSD(T)": 7.92}, "agreement": "They agree on its sign, and span 0.15 eV (2% of ωB97M-V's).", "of_which_eV": {"spin–orbit": 0.01}}, "adiabatic_ionisation_energy": {"eV": {"ωB97M-V": 7.78, "PBE0-D3(BJ)": 7.7, "r²SCAN-D4": 7.65, "B2GP-PLYP-D3(BJ)": 7.65, "CCSD(T)": 7.73}, "agreement": "They agree on its sign, and span 0.13 eV (2% of ωB97M-V's).", "of_which_eV": {"zero-point": 0.06, "spin–orbit": -0.01}}, "the_ion's_relaxation_from_the_neutral's_structure_in_ωB97M-V_eV": -0.28, "the_orbital_that_is_emptied_in_ωB97M-V": {"percent_on": {"Ta 5d": 90, "Cl 3p": 6, "beyond the free atoms' filled and partly filled shells": 4}, "rms_radius_Å": 1.4, "without_that_electron_it_is_a": "singlet"}}, "attachment": {"vertical_electron_affinity": {"eV": {"ωB97M-V": 1.11, "PBE0-D3(BJ)": 1.13, "r²SCAN-D4": 1.1, "B2GP-PLYP-D3(BJ)": 0.99, "CCSD(T)": 1.03}, "agreement": "They agree on its sign, and span 0.14 eV (13% of ωB97M-V's).", "of_which_eV": {"spin–orbit": 0.03}}, "adiabatic_electron_affinity": {"eV": {"ωB97M-V": 1.43, "PBE0-D3(BJ)": 1.39, "r²SCAN-D4": 1.37, "B2GP-PLYP-D3(BJ)": 1.29, "CCSD(T)": 1.36}, "agreement": "They agree on its sign, and span 0.14 eV (10% of ωB97M-V's).", "of_which_eV": {"zero-point": 0.06, "spin–orbit": 0.01}}, "anion's_vertical_detachment_energy": {"eV": {"ωB97M-V": 1.85, "PBE0-D3(BJ)": 1.82, "r²SCAN-D4": 1.81, "B2GP-PLYP-D3(BJ)": 1.71, "CCSD(T)": 1.75}, "agreement": "They agree on its sign, and span 0.14 eV (8% of ωB97M-V's).", "of_which_eV": {"spin–orbit": 0.01}}, "the_ion's_relaxation_from_the_neutral's_structure_in_ωB97M-V_eV": -0.29, "the_extra_electron's_orbital_in_the_relaxed_anion_in_ωB97M-V": {"percent_on": {"Ta 5d": 84, "Cl 3p": 12, "beyond the free atoms' filled and partly filled shells": 4}, "rms_radius_Å": 1.5, "without_that_electron_it_is_a": "doublet"}}, "breaking": {"a_threshold_is": "The least energy that an electron has to bring, for two parts at rest in their lowest forms. An ion can appear later than that, since no barrier or rate of breaking is calculated, and attachment happens only at the molecule's resonances, which aren't calculated either. A negative threshold means that the step gives out energy. To break a bond into neutrals or an ion pair, an electron usually has to excite the molecule first, which can take several eV more than the energy given. Only the breaks that are listed were calculated, and another, such as one within a ligand or the loss of H2 or HX, may need less.", "breaks": [{"parts": [{"species": "TaHCl2", "name": "dichlorohydridotantalum", "spins": {"TaHCl2": "triplet", "TaHCl2⁺": "doublet", "TaHCl2⁻": "quartet"}, "in_ωB97M-V_eV": {"adiabatic ionisation energy": 7.83, "adiabatic electron affinity": 1.09}}, {"species": "H", "name": "hydrogen atom", "spins": {"H": "doublet", "H⁺": "singlet", "H⁻": "singlet"}, "in_ωB97M-V_eV": {"adiabatic ionisation energy": 13.45, "adiabatic electron affinity": 0.76}}], "thresholds": [{"bond dissociation energy at 0 K": "TaH2Cl2 → TaHCl2 + H", "eV": {"ωB97M-V": 3.01, "PBE0-D3(BJ)": 2.87, "r²SCAN-D4": 2.94, "B2GP-PLYP-D3(BJ)": 2.94, "CCSD(T)": 2.97}, "agreement": "They agree on its sign, and span 0.14 eV (5% of ωB97M-V's).", "of_which_eV": {"zero-point": -0.19, "spin–orbit": -0.01}}, {"dissociative ionisation": "e⁻ + TaH2Cl2 → TaHCl2⁺ + H + 2 e⁻", "eV": {"ωB97M-V": 10.84, "PBE0-D3(BJ)": 10.69, "r²SCAN-D4": 10.7, "B2GP-PLYP-D3(BJ)": 10.69, "CCSD(T)": 10.82}, "agreement": "They agree on its sign, and span 0.15 eV (1% of ωB97M-V's).", "of_which_eV": {"zero-point": -0.15, "spin–orbit": -0.03}, "dissociation_energy_of_TaH2Cl2⁺_into_these_in_ωB97M-V_eV": 3.06}, {"dissociative ionisation": "e⁻ + TaH2Cl2 → TaHCl2 + H⁺ + 2 e⁻", "eV": {"ωB97M-V": 16.46, "PBE0-D3(BJ)": 16.51, "r²SCAN-D4": 16.55, "B2GP-PLYP-D3(BJ)": 16.52, "CCSD(T)": 16.57}, "agreement": "They agree on its sign, and span 0.11 eV (1% of ωB97M-V's).", "of_which_eV": {"zero-point": -0.19, "spin–orbit": -0.01}, "dissociation_energy_of_TaH2Cl2⁺_into_these_in_ωB97M-V_eV": 8.68}, {"dissociative attachment": "e⁻ + TaH2Cl2 → TaHCl2⁻ + H", "eV": {"ωB97M-V": 1.91, "PBE0-D3(BJ)": 1.74, "r²SCAN-D4": 1.85, "B2GP-PLYP-D3(BJ)": 1.93, "CCSD(T)": 1.9}, "agreement": "They agree on its sign, and span 0.19 eV (10% of ωB97M-V's).", "of_which_eV": {"zero-point": -0.22, "spin–orbit": 0.01}, "dissociation_energy_of_TaH2Cl2⁻_into_these_in_ωB97M-V_eV": 3.35}, {"dissociative attachment": "e⁻ + TaH2Cl2 → TaHCl2 + H⁻", "eV": {"ωB97M-V": 2.25, "PBE0-D3(BJ)": 2.29, "r²SCAN-D4": 2.26, "B2GP-PLYP-D3(BJ)": 2.43, "CCSD(T)": 2.25}, "agreement": "They agree on its sign, and span 0.18 eV (8% of ωB97M-V's).", "of_which_eV": {"zero-point": -0.19, "spin–orbit": -0.01}, "dissociation_energy_of_TaH2Cl2⁻_into_these_in_ωB97M-V_eV": 3.68}, {"ion pair": "e⁻ + TaH2Cl2 → TaHCl2⁺ + H⁻ + e⁻", "eV": {"ωB97M-V": 10.08, "PBE0-D3(BJ)": 10.1, "r²SCAN-D4": 10.02, "B2GP-PLYP-D3(BJ)": 10.19, "CCSD(T)": 10.1}, "agreement": "They agree on its sign, and span 0.17 eV (2% of ωB97M-V's).", "of_which_eV": {"zero-point": -0.15, "spin–orbit": -0.03}}]}, {"parts": [{"species": "TaH2Cl", "name": "chlorodihydridotantalum", "spins": {"TaH2Cl": "triplet", "TaH2Cl⁺": "doublet", "TaH2Cl⁻": "quartet"}, "in_ωB97M-V_eV": {"adiabatic ionisation energy": 7.76, "adiabatic electron affinity": 1.03}}, {"species": "Cl", "name": "chlorine atom", "spins": {"Cl": "doublet", "Cl⁺": "triplet", "Cl⁻": "singlet"}, "in_ωB97M-V_eV": {"adiabatic ionisation energy": 12.99, "adiabatic electron affinity": 3.59}}], "thresholds": [{"bond dissociation energy at 0 K": "TaH2Cl2 → TaH2Cl + Cl", "eV": {"ωB97M-V": 5.03, "PBE0-D3(BJ)": 4.99, "r²SCAN-D4": 5.08, "B2GP-PLYP-D3(BJ)": 5.08, "CCSD(T)": 5.02}, "agreement": "They agree on its sign, and span 0.09 eV (2% of ωB97M-V's).", "of_which_eV": {"zero-point": -0.07, "spin–orbit": -0.06}}, {"dissociative ionisation": "e⁻ + TaH2Cl2 → TaH2Cl⁺ + Cl + 2 e⁻", "eV": {"ωB97M-V": 12.79, "PBE0-D3(BJ)": 12.75, "r²SCAN-D4": 12.82, "B2GP-PLYP-D3(BJ)": 12.78, "CCSD(T)": 12.78}, "agreement": "They agree on its sign, and span 0.07 eV (1% of ωB97M-V's).", "of_which_eV": {"zero-point": -0.02, "spin–orbit": -0.08}, "dissociation_energy_of_TaH2Cl2⁺_into_these_in_ωB97M-V_eV": 5.01}, {"dissociative ionisation": "e⁻ + TaH2Cl2 → TaH2Cl + Cl⁺ + 2 e⁻", "eV": {"ωB97M-V": 18.02, "PBE0-D3(BJ)": 17.96, "r²SCAN-D4": 18.11, "B2GP-PLYP-D3(BJ)": 17.97, "CCSD(T)": 17.92}, "agreement": "They agree on its sign, and span 0.19 eV (1% of ωB97M-V's).", "of_which_eV": {"zero-point": -0.07, "spin–orbit": -0.04}, "dissociation_energy_of_TaH2Cl2⁺_into_these_in_ωB97M-V_eV": 10.24}, {"dissociative attachment": "e⁻ + TaH2Cl2 → TaH2Cl⁻ + Cl", "eV": {"ωB97M-V": 4.0, "PBE0-D3(BJ)": 3.89, "r²SCAN-D4": 3.99, "B2GP-PLYP-D3(BJ)": 4.13, "CCSD(T)": 3.97}, "agreement": "They agree on its sign, and span 0.24 eV (6% of ωB97M-V's).", "of_which_eV": {"zero-point": -0.12, "spin–orbit": -0.04}, "dissociation_energy_of_TaH2Cl2⁻_into_these_in_ωB97M-V_eV": 5.44}, {"dissociative attachment": "e⁻ + TaH2Cl2 → TaH2Cl + Cl⁻", "eV": {"ωB97M-V": 1.45, "PBE0-D3(BJ)": 1.47, "r²SCAN-D4": 1.51, "B2GP-PLYP-D3(BJ)": 1.58, "CCSD(T)": 1.49}, "agreement": "They agree on its sign, and span 0.13 eV (9% of ωB97M-V's).", "of_which_eV": {"zero-point": -0.07, "spin–orbit": -0.02}, "dissociation_energy_of_TaH2Cl2⁻_into_these_in_ωB97M-V_eV": 2.88}, {"ion pair": "e⁻ + TaH2Cl2 → TaH2Cl⁺ + Cl⁻ + e⁻", "eV": {"ωB97M-V": 9.2, "PBE0-D3(BJ)": 9.23, "r²SCAN-D4": 9.25, "B2GP-PLYP-D3(BJ)": 9.27, "CCSD(T)": 9.26}, "agreement": "They agree on its sign, and span 0.07 eV (1% of ωB97M-V's).", "of_which_eV": {"zero-point": -0.02, "spin–orbit": -0.04}}]}], "notes": ["In ωB97M-V the lowest dissociative ionisation here is e⁻ + TaH2Cl2 → TaHCl2⁺ + H + 2 e⁻, at 10.84 eV. It's the lowest in the other methods too.", "In ωB97M-V the lowest dissociative attachment here is e⁻ + TaH2Cl2 → TaH2Cl + Cl⁻, at 1.45 eV. It's the lowest in the other methods too."]}, "structures": [{"species": "TaH2Cl2", "spin": "doublet", "⟨S²⟩_in_ωB97M-V": 0.75, "starts_relaxed": {"by the learned potential": 16, "by DFT": 5}, "in_ωB97X-D3(BJ)": {"parts": [{"part": "Ta", "count": 1, "Hirshfeld_charge_e": 0.51, "Hirshfeld_spin": 0.9}, {"part": "H", "count": 2, "distances_Å": {"Ta–H": 1.749}, "Hirshfeld_charge_e": -0.13, "Hirshfeld_spin": 0.03}, {"part": "Cl", "count": 2, "distances_Å": {"Ta–Cl": 2.271}, "Hirshfeld_charge_e": -0.13, "Hirshfeld_spin": 0.02}], "angles_degrees": {"Cl–Ta–Cl": [133], "Cl–Ta–H": [104], "H–Ta–H": [103]}, "zero_point_energy_eV": 0.4, "harmonic_wavenumbers_cm⁻¹": "80 202 371 398 408 518 592 1929 1957", "atoms_Å": "Ta 0.000 0.000 0.000; H 0.249 -1.618 -0.614; H -1.724 0.064 0.281; Cl 0.324 1.344 -1.801; Cl 0.912 -0.047 2.079"}}, {"species": "TaH2Cl2⁺", "spin": "singlet", "spins_relaxed": ["singlet", "triplet"], "starts_relaxed": {"by the learned potential": 26, "by DFT": 10}, "in_ωB97X-D3(BJ)": {"parts": [{"part": "Ta", "count": 1, "Hirshfeld_charge_e": 0.91}, {"part": "H", "count": 2, "distances_Å": {"Ta–H": 1.736}, "Hirshfeld_charge_e": -0.05}, {"part": "Cl", "count": 2, "distances_Å": {"Ta–Cl": 2.185}, "Hirshfeld_charge_e": 0.09}], "angles_degrees": {"Cl–Ta–Cl": [115], "Cl–Ta–H": [107], "H–Ta–H": [113]}, "zero_point_energy_eV": 0.455, "harmonic_wavenumbers_cm⁻¹": "109 289 448 483 589 625 728 2036 2037", "atoms_Å": "Ta 0.000 0.000 0.000; H 0.368 -1.173 -1.226; H -1.507 -0.323 0.798; Cl -0.185 1.941 -0.987; Cl 1.575 -0.115 1.510"}}, {"species": "TaH2Cl2⁻", "spin": "triplet", "⟨S²⟩_in_ωB97M-V": 2.01, "spins_relaxed": ["singlet", "triplet"], "electronic_energies_of_other_low_spins_over_this_one_eV": {"singlet": {"ωB97M-V": 0.27, "PBE0-D3(BJ)": 0.28, "r²SCAN-D4": 0.29, "B2GP-PLYP-D3(BJ)": 0.27, "note": "This is a mixture of spins (⟨S²⟩ is 0.97 in ωB97M-V), so the pure singlet's gap may differ much. It's probably about twice as large."}}, "starts_relaxed": {"by the learned potential": 44, "by DFT": 19}, "in_ωB97X-D3(BJ)": {"parts": [{"part": "Ta", "count": 1, "Hirshfeld_charge_e": 0.13, "Hirshfeld_spin": 1.73}, {"part": "H", "count": 2, "distances_Å": {"Ta–H": 1.81}, "Hirshfeld_charge_e": -0.22, "Hirshfeld_spin": 0.04}, {"part": "Cl", "count": 2, "distances_Å": {"Ta–Cl": 2.391}, "Hirshfeld_charge_e": -0.35, "Hirshfeld_spin": 0.09}], "angles_degrees": {"Cl–Ta–Cl": [114], "Cl–Ta–H": [110], "H–Ta–H": [103]}, "zero_point_energy_eV": 0.341, "harmonic_wavenumbers_cm⁻¹": "64 248 254 315 321 392 481 1685 1735", "atoms_Å": "Ta 0.000 0.000 0.000; H 0.259 -1.670 -0.649; H -1.790 0.061 0.263; Cl 0.626 1.617 -1.646; Cl 1.141 0.241 2.088"}}], "notes_on_the_results": {"doubts": ["The doublet of TaHCl2⁻ lies too close to its quartet to be sure of its spin.", "The doublet of TaH2Cl⁻ lies too close to its quartet to be sure of its spin."]}, "run_times": ["search over shapes, conformers and spins, with the learned potential OrbMol-v2, 3 runs (4 to 5 atoms): 13 to 19 s each on 4 vCPUs (AMD EPYC, Intel Xeon).", "ωB97X-D3(BJ) relaxations of a neutral species, with its vibrations, and its single points in four functionals and with spin–orbit coupling, and its ions at that structure, its Hartree–Fock orbitals and its dipole in small fields, in PySCF, 5 runs (1 to 5 atoms): 6 to 741 s each on 4 vCPUs (AMD EPYC).", "CCSD(T) in a quadruple-zeta basis, in PySCF, 15 runs (4 to 5 atoms): 87 to 760 s each on 8 vCPUs (AMD EPYC, Intel Xeon).", "search over the ions' shapes, conformers and spins, with the learned potential OrbMol-v2, 3 runs (4 to 5 atoms): 19 to 25 s each on 4 vCPUs (AMD EPYC, Intel Xeon).", "ωB97X-D3(BJ) relaxations of a cation, with its vibrations, and its single points in four functionals and with spin–orbit coupling, in PySCF, 5 runs (1 to 5 atoms): 4 to 328 s each on 4 vCPUs (AMD EPYC, Intel Xeon).", "ωB97X-D3(BJ) relaxations of an anion, with its vibrations, and its single points in four functionals and with spin–orbit coupling, in PySCF, 5 runs (1 to 5 atoms): 4 to 904 s each on 4 vCPUs (AMD EPYC).", "CCSD(T) in a quadruple-zeta basis, in PySCF, 6 runs (1 atoms): 4 to 10 s each on 4 vCPUs (AMD EPYC)."]}